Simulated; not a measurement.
{"formula": "YPt2Cu", "space_group": "P4/mmm", "property": "optical response and colour of a metal", "method": {"name": "r²SCAN", "program": "dft", "known_error": "In our tests on 21 metals, its reflectance near 633 nm missed the measured one by 4 percentage points in the median, but by 19 to 28 in copper, TiN and AuAl₂, and in an earlier test by 38 in VN."}, "notes": ["The spectrum is that of independent particles, without local fields or spin–orbit coupling. The free electrons' damping isn't calculated, but taken as 0.1 eV. The transitions between bands are smeared by 0.1 eV, and their lifetimes, which would smooth peaks and dips, are left out.", "A reflectance is a flat surface's at normal incidence, and the colour is that of its mirror reflection in daylight. They and ε are means over polarisations. The film is free-standing and has that mean ε, and the sunlight is AM1.5G. The sphere is far smaller than the wavelength, and a value for a range is a mean over photon energy.", "r²SCAN puts the filled d bands of Cu too high, so any transitions from them begin too low, in a true metal by some tenths of an eV.", "The lowest plasmon is taken as the first energy at which ε₁ rises through zero with an ε₂ under 2, or under 5 if that zero is sharp. The strongest peak of energy loss can lie far higher. Over 8 eV ε₁ often grazes zero, so the plasmon can be many eV wide, and another zero could have counted. Its energy hasn't been tested against measurement."], "structure": {"cell": {"a": 4.122, "c": 3.928}, "sites": [["Y", "1a", 0, 0, 0], ["Pt", "2e", 0, 0.5, 0.5], ["Cu", "1c", 0.5, 0.5, 0]], "relaxed_in": "r²SCAN", "starting_structure": "a calculated one from the Alexandria database"}, "values": {"unscreened_plasma_energy_of_free_electrons_eV": 3.87, "least_unscreened_plasma_energy_over_polarisations_eV": 3.73, "polarisation_of_plasmon_and_onset": "along c", "lowest_plasmon_eV": 13.93, "interband_onset_eV": 0.32, "reflectance_percent": {"450 nm": 60, "550 nm": 57, "633 nm": 60, "650 nm": 61}, "permittivity_at_633_nm": {"ε1": -1.7, "ε2": 31}, "interband_ε2": {"0.5 eV": 5.2, "0.75 eV": 12, "1 eV": 22, "1.25 eV": 29, "1.5 eV": 49, "2 eV": 29, "3 eV": 14, "5 eV": 8.4}, "plasmonic_quality_−ε1/ε2_at_633_nm": 0.06, "colour_CIELAB": {"L*": 81, "a*": 2, "b*": -1, "C*": 3}, "sunlight_absorbed_by_an_opaque_piece_percent": 42, "daylight_through_a_10_nm_film_percent": 16, "width_of_hyperbolic_range_eV": 0.0, "absorption_of_a_small_sphere_in_water_um2_per_um3": {"400 to 700 nm": 12, "700 to 1350 nm": 2.6}, "mean_interband_ε2_from_800_to_2500_nm": 23}, "ground_state": {"method": "r²SCAN", "program": "dft", "energy_above_hull_meV_per_atom": 63, "magnetic_order": "none"}, "notes_on_the_results": {"notes": ["The free electrons' plasma energy is 3.87 eV (3.7 across c and 4.2 along c). The plasmon is given for light polarised along c, where the crystal conducts best. That polarisation's ε₁ first rises through zero at 0.64 eV, but with an ε₂ of 18 that is too damped to count as a plasmon. The lowest zero that is sharp, or has little loss, is the plasmon at 13.93 eV.", "Up to 8 eV, the mean ε₂ of the transitions between bands has a local peak of 50 at 1.6 eV. For light polarised along c, the ε₂ of the transitions between bands first reaches 1 at 0.32 eV. A clear window, in which it stays under 1 just above the plasmon, is looked for only where the plasmon lies under 5 eV.", "At 633 nm, by axis, ε is −3.5 + 36i across c and 1.8 + 21i along c. Depending on the polarisation, it reflects 64% across c and 53% along c, a contrast of 11 points.", "The absorption of a small sphere of it in water has no strong, clear peak between 0.5 and 5 eV, but rises to 62 μm² per μm³ by 5 eV. The sphere's plasmon needs ε₁ near −3.5 and a small ε₂.", "From 1.83 eV to 3.45 eV, ε₁ is negative for one polarisation and positive for another, and that is the widest of several such stretches. But to count as hyperbolic it has to be larger in size than ε₂ in both, and no such range is 0.05 eV wide. Within that stretch it comes nearest at 3.24 eV, where ε is −5.1 + 11i across c and 5.3 + 17i along c."]}, "run_times": {"this_property": ["r²SCAN single point with independent-particle optics (4 atoms, 864 k-points, 70 bands, k·p interpolation between the k-points): 65 s on 4 vCPUs (Intel Xeon)."]}}